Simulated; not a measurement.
{"formula": "ScZrRhCu", "space_group": "F-43m", "property": "relaxed structure and formation energy", "method": {"name": "r²SCAN", "program": "dft", "known_error": "On alloys and other crystals with few anions or none in our tests, it missed measured formation enthalpies by 0.05 eV per atom and volumes by 1.5% on average. Its competing phases and elements may have used any of our builds. Put on one zero, their energies agreed within 0.13 meV per atom in nine of ten, but about one magnetic run in fifty ended in another state."}, "notes": ["A learned potential took the relaxation's first steps, and DFT finished it. No distortion of lower symmetry was looked for, except any that an order of spins or orbitals brings, so the crystal may be unstable against one.", "The hull is built from a list of measured and predicted phases of these elements, in the same method. Most of those were relaxed by a learned potential and then loosely by DFT, which in a few left the potential's cell as it was.", "In our tests the cohesive energies of 22 transition metals missed by 0.4 eV per atom on average, and a compound carries its elements' errors in proportion.", "The states at the Fermi level are averaged over about 0.1 eV.", "The formation energy is relative to hcp Sc (ferromagnetic in r²SCAN, unlike the real metal; the moments lower that metal by about 40 meV per Sc atom), ω-Zr (lower in r²SCAN than its usual form), fcc Rh and fcc Cu.", "Our list of phases has no other structure of this formula, so none was compared."], "structure": {"cell": {"a": 6.503}, "sites": [["Sc", "4a", 0, 0, 0], ["Zr", "4b", 0.5, 0.5, 0.5], ["Rh", "4c", 0.25, 0.25, 0.25], ["Cu", "4d", 0.75, 0.75, 0.75]], "relaxed_in": "r²SCAN", "before_relaxation": {"source": "a calculated one from the Alexandria database", "space_group": "F-43m", "cell": {"a": 6.551}, "sites": [["Sc", "4a", 0, 0, 0], ["Zr", "4b", 0.5, 0.5, 0.5], ["Rh", "4c", 0.25, 0.25, 0.25], ["Cu", "4d", 0.75, 0.75, 0.75]]}}, "values": {"formation_energy_eV_per_atom": -0.561, "energy_above_hull_meV_per_atom": 58, "cohesive_energy_eV_per_atom": 5.32, "band_gap_eV": 0.0, "states_at_fermi_level_per_eV_per_atom": 0.7, "unenhanced_sommerfeld_coefficient_mJ_per_K2_per_mol_of_atoms": 1.66, "density_g_per_cm3": 7.31, "volume_Å3_per_atom": 17.19, "magnetic_order": "none", "dimensions_of_bonding": 3, "is_polar": false, "nearest_neighbours_Å": {"Sc–Cu": 2.82, "Sc–Rh": 2.82, "Zr–Rh": 2.82}, "neighbours": {"Sc": "4 Rh at 2.82 Å, 4 Cu at 2.82 Å and 6 Zr at 3.25 Å", "Zr": "4 Rh at 2.82 Å, 4 Cu at 2.82 Å and 6 Sc at 3.25 Å", "Rh": "4 Sc at 2.82 Å, 4 Zr at 2.82 Å and 6 Cu at 3.25 Å", "Cu": "4 Sc at 2.82 Å, 4 Zr at 2.82 Å and 6 Rh at 3.25 Å"}, "lowest_mixture_of_other_formulas": [{"formula": "ScRh", "space_group": "Pm-3m", "share_of_atoms": 0.5, "formation_energy_eV_per_atom": -1.075, "structure_is_from": "the Materials Project"}, {"formula": "Zr7Cu10", "space_group": "Cmce", "share_of_atoms": 0.327, "formation_energy_eV_per_atom": -0.183, "structure_is_from": "the Materials Project"}, {"formula": "Zr2Cu", "space_group": "I4/mmm", "share_of_atoms": 0.173, "formation_energy_eV_per_atom": -0.128, "structure_is_from": "the Materials Project"}], "energy_above_that_mixture_meV_per_atom": 58}, "notes_on_the_results": {"notes": ["No lower state came from starting with parallel or opposed spins."]}, "run_times": {"relaxation_and_ground_state": ["The learned potential PET-MAD, first guess at the structure, which DFT may not use (4 atoms): 11 s on 4 vCPUs (AMD EPYC).", "r²SCAN single point, 7 runs: from 6 s (4 atoms, 8×8×8 k-mesh, light settings) to 20 s (8 atoms, 256 k-points, spin-polarised, light settings) on 4 vCPUs (AMD EPYC), summing to 74 s.", "r²SCAN relaxation, 2 runs (4 atoms): 8 s (8×8×8 k-mesh, 3 steps) and 18 s (15×15×15 k-mesh, 4 steps) on 4 vCPUs (AMD EPYC).", "r²SCAN single point with band energies (4 atoms, 9×9×9 k-mesh, bands at 108 k-points): 9 s on 4 vCPUs (AMD EPYC).", "Together these used 8.0 vCPU-minutes."]}}